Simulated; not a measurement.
{"formula": "RbNaCaCl4", "space_group": "Imma", "property": "band gap", "method": {"name": "HSE06, without phonons or spin–orbit coupling, but for the values that name the coupling", "program": "dft"}, "notes": ["Coordinates of k are in the reciprocal axes of the conventional cell."], "structure": {"cell": {"a": 8.075, "b": 7.806, "c": 13.737}, "sites": [["Rb", "4e", 0, 0.25, 0.6081], ["Na", "4a", 0, 0, 0], ["Ca", "4c", 0.25, 0.25, 0.25], ["Cl", "8h", 0, 0.0147, 0.2253], ["Cl", "8i", 0.2357, 0.25, 0.0512]], "relaxed_in": "r²SCAN+rVV10", "starting_structure": "a calculated one from the Alexandria database"}, "values": {"band_gap_eV": 6.09, "gap_type": "indirect", "valence_top_at": "zone-boundary point k = (0, 0, 1)", "conduction_bottom_at": "Γ", "least_direct_gap_eV": 6.22, "least_direct_gap_at": "Γ", "band_gap_with_spin_orbit_eV": 6.09}, "ground_state": {"method": "r²SCAN+rVV10", "program": "dft", "energy_above_hull_meV_per_atom": 92, "band_gap_eV": 5.3, "magnetic_order": "none"}, "notes_on_the_results": {"notes": ["Spin–orbit coupling doesn't change the gap in r²SCAN on this structure, and so is taken not to change HSE06's."], "on_the_method": {"known_error": "In our tests on 19 halides to which it gave over 6 eV, HSE06 was 2 eV narrower than the measured gap on average."}}, "run_times": {"this_property": ["HSE06 single point with band energies (14 atoms, 16 k-points, bands at 3 k-points): 28 s on 16 vCPUs (Intel Xeon).", "r²SCAN single point, 2 runs (14 atoms): 12 s (3×3×3 k-mesh) and 21 s (96 k-points) on 4 vCPUs (Intel Xeon).", "r²SCAN single point with band energies (14 atoms, 3×3×3 k-mesh, bands at 58 k-points): 6 s on 16 vCPUs (AMD EPYC).", "r²SCAN single point with band energies (14 atoms, 3×3×3 k-mesh, bands at 15 k-points): 17 s on 4 vCPUs (Intel Xeon).", "r²SCAN+SOC single point with band energies (14 atoms, 3×3×3 k-mesh, with a search for the band edges over many further k-points): 15 s on 16 vCPUs (Intel Xeon).", "Together these used 16 vCPU-minutes.", "Of these, the runs added for a study of the band edges with spin–orbit coupling (methods run: r²SCAN, r²SCAN+SOC) used 8.9 vCPU-minutes.", "A calculation may also rest on runs that weren't added for it."]}}